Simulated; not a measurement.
{"formula": "ZnIn5Ga4", "space_group": "C2/m", "property": "plasma frequency and Fermi velocity", "method": {"name": "r²SCAN", "program": "The DFT code and BoltzTraP2 26.3.1", "known_error": "In our tests on 28 metals, its plasma frequencies missed the measured ones by 13% in the median and were mostly too high, most of all in the magnets Fe and FeSn, at 1.7 and 2.6 times the measured."}, "notes": ["BoltzTraP2 interpolated the bands from 16241 irreducible k-points. The sums over the Fermi surface are at 300 K, without spin–orbit coupling. The plasma frequency is Drude's, unscreened. All electrons are taken to have one mean free path λ, which isn't calculated. Correlations that make electrons heavier are left out."], "caution": "The crystal's structure or ground state is in some doubt; see the notes after the results.", "structure": {"cell": {"a": 16.486, "b": 3.245, "c": 8.417, "beta": 100.14}, "sites": [["Zn", "2a", 0, 0, 0], ["In", "2c", 0, 0, 0.5], ["In", "4i", 0.3045, 0, 0.3662], ["In", "4i", 0.3714, 0, 0.7397], ["Ga", "4i", 0.1808, 0, 0.9836], ["Ga", "4i", 0.4422, 0, 0.2001]], "relaxed_in": "r²SCAN", "starting_structure": "a calculated one from the Alexandria database"}, "values": {"plasma_frequency_eV": 7.45, "rms_fermi_velocity_1e5_m_per_s": 11.1, "resistivity_times_mean_free_path_1e-16_ohm_m2": 10.3, "lowest_plasma_frequency_eV": 6.89, "highest_plasma_frequency_eV": 8.04, "resistivity_times_mean_free_path_along_best_axis_1e-16_ohm_m2": 9.02, "resistivity_times_mean_free_path_along_worst_axis_1e-16_ohm_m2": 12.0}, "ground_state": {"method": "r²SCAN", "program": "dft", "energy_above_hull_meV_per_atom": 91, "magnetic_order": "none"}, "notes_on_the_results": {"notes": ["The plasma frequency is 8.04 eV along b, 7.36 along [101] and 6.89 at 20° from c, with a root mean square of 7.45. On their own k-mesh, these sums have 0.38 states per eV and atom at the Fermi level.", "The resistivity times λ is 9.02 × 10⁻¹⁶ Ω m² along b, 10.4 at 8° from [101] and 12.0 at 26° from c, with a harmonic mean of 10.3.", "The remaining notes are on the crystal's structure and ground state.", "The crystal's relaxation moved far from the starting structure."]}, "run_times": {"this_property": ["r²SCAN single point with band energies, 20 runs (10 atoms, 192 k-points): from 11 s (bands at 104 k-points) to 61 s (bands at 1,958 k-points) on 16 vCPUs (AMD EPYC), summing to 12 min.", "BoltzTraP2, band interpolation and Boltzmann transport, 4 runs (10 atoms, 8 bands): from 22 s (104 irreducible k-points) to 58 s (1,968 irreducible k-points) on 4 vCPUs (AMD EPYC), summing to 2.3 min.", "BoltzTraP2, band interpolation and Boltzmann transport, 2 runs (10 atoms, 8 bands): 2.0 min (5,874 irreducible k-points) and 15 min (16,241 irreducible k-points) on 32 vCPUs.", "Together these used 12 vCPU-hours."]}}